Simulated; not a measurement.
{"material": "Re(0001) on Nb₂C(01−12) (anti-CdI₂ structure)", "family": "metal films on conducting carbides and nitrides", "design": {"metal": "Re(0001)", "substrate": "Nb2C(01-12)"}, "interface": "Re(0001) on Nb₂C(01−12) (anti-CdI₂ structure)", "metal_structure": "hcp", "model": "A clean film on a clean face, at 0 K. It is strained to a common cell with at least six of its atoms to a layer, and never to a smaller one or a multiple of that, even where the two lattices match, so it usually meets the face at many different sites. The work of adhesion is the work to part them, or twice the metal's surface energy if that is less. The contact angle follows from it by the Young–Dupré equation.", "method": "r²SCAN+rVV10 with PAW at 450 eV, in the DFT code. The learned potential PET-MAD searched for the face's reconstruction and the film's placing, and DFT relaxed the lowest that it found, with the ceramic's lower half held and the film's outer layers rigid. There is no dipole correction. Each material's crystal and surface energy, and an insulator's band edges, were calculated once beforehand, and aren't among this design's timed runs.", "check_against_measurements": {"summary": "The work of adhesion was compared with published wetting, mostly read at second hand (Samsonov 1980, Xiao 1996, Nicholas 1998, Frage 2002, and others). Nearly all is of liquid drops, whose works were divided by 0.78, the median ratio of the liquids' measured tensions to the calculated surface energies. Only six pairs on these crystals were scored, too few for a verdict. Changes between Ag, Cu, Co and Ni on TiN were 0.89 J/m² off, against 1.68 for predicting none. The one change of substrate was 2.7 J/m² off, against a single doubtful angle for Co on ZrN, so the least change is supported only for a change of metal. On TiN and TiC, Ag, Cu, Co and Sn came out 0.5 to 1.2 J/m² too high. Pairs that reacted in the laboratory or were disputed were left out, though some are allowed here, such as Co on TiC. The angle was not scored, and the height is unchecked. Those six are all on the rock salt structure. Two that were found later, Cu on Mo₂C and Ag on Ti₂SnC, were missed by 0.1 and 0.2 J/m². The second was calculated to wet fully, so its value is just twice silver's surface energy. The other structures are unchecked, as are films of Sb, Bi and compounds.", "properties": {"work of adhesion": {"bar": "missed, with an error in a change of 1.30 J/m² where at most 0.45 was allowed, on 4 independent changes where 8 were needed", "least_change_taken_as_resolved": "1.5 J/m²"}}}, "work_of_adhesion_J_per_m2": 4.06, "work_to_part_J_per_m2": 4.06, "work_to_part_before_sides_relax_J_per_m2": 5.37, "work_to_part_by_PET_MAD_J_per_m2": 3.78, "given_back_as_sides_relax_J_per_m2": {"film": 1.12, "ceramic": 0.19}, "contact_angle_degrees": 75, "metal_surface_energy_J_per_m2": 3.21, "ceramic_surface_energy_mean_of_both_faces_J_per_m2": 2.98, "first_layer_above_highest_ceramic_atom_angstrom": 2.01, "first_layer_to_nearest_ceramic_atom": {"Re–Nb": {"least_angstrom": 2.5, "mean_angstrom": 2.73, "film_atoms": 14, "film_atoms_near_the_least": 10, "near_means_within_angstrom": 0.35}, "Re–C": {"least_angstrom": 2.19, "mean_angstrom": 3.2, "film_atoms": 14, "film_atoms_near_the_least": 3, "near_means_within_angstrom": 0.35}}, "in_the_top_angstrom_of_a_cell_of_the_bare_face": "2 Nb and 1 C", "area_angstrom2": 92.0, "film_principal_strains": [0.0095, -0.0084], "angle_as_laid_between_film_shortest_in_plane_bond_and_face_shortest_repeat_degrees": 11.1, "k_mesh": [4, 2, 1], "crystals": ["Nb₂C is indexed in P-3m1, with a = 3.127 Å, c = 4.972 Å, as DFT relaxed it. It started from the Materials Project's entry mp-2318, which PET-MAD relaxed first."], "structure_relaxed_by_PET_MAD": {"cell_angstrom": [[-0.0, 7.352, 0.0], [-12.508, 0.0, 0.0], [0.0, 0.0, 27.548]], "elements": ["Nb", "Nb", "Nb", "Nb", "C", "C", "C", "C", "Nb", "Nb", "Nb", "Nb", "Nb", "Nb", "Nb", "Nb", "C", "C", "C", "C", "Nb", "Nb", "Nb", "Nb", "Nb", "Nb", "Nb", "Nb", "C", "C", "C", "C", "Nb", "Nb", "Nb", "Nb", "Nb", "Nb", "Nb", "Nb", "C", "C", "C", "C", "Nb", "Nb", "Nb", "Nb", "Nb", "Nb", "Nb", "Nb", "C", "C", "C", "C", "Nb", "Nb", "Nb", "Nb", "Re", "Re", "Re", "Re", "Re", "Re", "Re", "Re", "Re", "Re", "Re", "Re", "Re", "Re", "Re", "Re", "Re", "Re", "Re", "Re", "Re", "Re", "Re", "Re", "Re", "Re", "Re", "Re", "Re", "Re", "Re", "Re", "Re", "Re", "Re", "Re", "Re", "Re", "Re", "Re", "Re", "Re", "Re", "Re", "Re", "Re", "Re", "Re", "Re", "Re", "Re", "Re", "Re", "Re", "Re", "Re"], "positions_angstrom": [[-7.816, 5.429, 5.5], [-4.689, 5.429, 5.5], [-1.562, 5.429, 5.5], [-10.943, 5.429, 5.5], [-9.379, 3.944, 5.636], [-6.252, 3.944, 5.636], [-3.125, 3.944, 5.636], [-12.506, 3.944, 5.636], [-7.815, 2.507, 6.082], [-4.688, 2.507, 6.082], [-1.561, 2.507, 6.082], [-10.942, 2.507, 6.082], [-9.38, 0.142, 7.195], [-6.253, 0.142, 7.195], [-3.126, 0.142, 7.195], [-12.507, 0.142, 7.195], [-7.817, 5.982, 7.532], [-4.69, 5.982, 7.532], [-1.563, 5.982, 7.532], [-10.944, 5.982, 7.532], [-9.38, 4.488, 7.851], [-6.254, 4.488, 7.851], [-3.127, 4.488, 7.851], [-12.507, 4.488, 7.851], [-7.817, 2.136, 9.018], [-4.69, 2.136, 9.018], [-1.563, 2.136, 9.018], [-10.944, 2.136, 9.018], [-9.381, 0.628, 9.327], [-6.254, 0.628, 9.327], [-3.127, 0.628, 9.327], [-0.0, 0.628, 9.327], [-7.824, 6.475, 9.648], [-4.695, 6.469, 9.639], [-1.561, 6.463, 9.641], [-10.935, 6.468, 9.653], [-9.38, 4.157, 10.915], [-6.245, 4.145, 10.874], [-3.118, 4.138, 10.853], [-12.508, 4.147, 10.86], [-7.827, 2.629, 11.171], [-4.686, 2.617, 11.115], [-1.557, 2.602, 11.095], [-10.946, 2.605, 11.091], [-9.38, 1.108, 11.506], [-6.249, 1.118, 11.467], [-3.129, 1.08, 11.454], [-12.521, 1.06, 11.446], [-7.76, 6.214, 12.777], [-4.679, 6.183, 12.808], [-1.585, 6.136, 12.88], [-10.924, 6.098, 12.993], [-9.373, 4.667, 13.203], [-6.2, 4.665, 12.998], [-3.113, 4.641, 12.997], [-12.539, 4.615, 12.999], [-7.818, 3.194, 13.283], [-4.614, 3.116, 13.214], [-1.547, 3.064, 13.185], [-11.003, 3.015, 13.17], [-2.39, 9.396, 15.424], [-1.37, 6.882, 15.455], [-0.277, 11.792, 15.163], [-5.058, 9.876, 15.628], [-4.015, 7.324, 15.245], [-3.137, 12.092, 15.16], [-7.717, 10.251, 15.78], [-6.644, 7.82, 15.05], [-5.978, 12.402, 15.112], [-10.191, 11.148, 15.457], [-9.381, 8.369, 14.781], [-8.588, 5.769, 15.261], [-12.195, 8.959, 15.2], [-11.188, 6.573, 15.594], [-3.406, 10.517, 17.595], [-2.566, 7.849, 17.621], [-1.638, 12.559, 17.494], [-6.097, 11.067, 17.685], [-5.223, 8.287, 17.621], [-4.328, 5.721, 17.394], [-8.805, 11.586, 17.705], [-7.88, 8.756, 17.706], [-6.994, 6.252, 17.374], [-11.49, 12.06, 17.608], [-10.546, 9.405, 17.379], [-9.637, 6.806, 17.601], [-0.715, 9.989, 17.472], [-12.404, 7.386, 17.679], [-2.235, 9.426, 19.823], [-1.342, 6.8, 19.823], [-0.448, 11.527, 19.823], [-4.915, 9.951, 19.823], [-4.022, 7.326, 19.823], [-3.128, 12.052, 19.823], [-7.596, 10.476, 19.823], [-6.702, 7.851, 19.823], [-5.809, 12.577, 19.823], [-10.276, 11.002, 19.823], [-9.382, 8.376, 19.823], [-8.489, 5.75, 19.823], [-12.063, 8.901, 19.823], [-11.169, 6.275, 19.823], [-3.426, 10.476, 22.048], [-2.533, 7.851, 22.048], [-1.64, 12.577, 22.048], [-6.106, 11.001, 22.048], [-5.213, 8.376, 22.048], [-4.32, 5.75, 22.048], [-8.787, 11.526, 22.048], [-7.893, 8.901, 22.048], [-7.0, 6.275, 22.048], [-11.467, 12.052, 22.048], [-10.574, 9.426, 22.048], [-9.68, 6.8, 22.048], [-0.746, 9.951, 22.048], [-12.36, 7.325, 22.048]]}, "structure_relaxed_by_DFT": {"cell_angstrom": [[-0.0, 7.352, 0.0], [-12.508, 0.0, 0.0], [0.0, 0.0, 27.548]], "elements": ["Nb", "Nb", "Nb", "Nb", "C", "C", "C", "C", "Nb", "Nb", "Nb", "Nb", "Nb", "Nb", "Nb", "Nb", "C", "C", "C", "C", "Nb", "Nb", "Nb", "Nb", "Nb", "Nb", "Nb", "Nb", "C", "C", "C", "C", "Nb", "Nb", "Nb", "Nb", "Nb", "Nb", "Nb", "Nb", "C", "C", "C", "C", "Nb", "Nb", "Nb", "Nb", "Nb", "Nb", "Nb", "Nb", "C", "C", "C", "C", "Nb", "Nb", "Nb", "Nb", "Re", "Re", "Re", "Re", "Re", "Re", "Re", "Re", "Re", "Re", "Re", "Re", "Re", "Re", "Re", "Re", "Re", "Re", "Re", "Re", "Re", "Re", "Re", "Re", "Re", "Re", "Re", "Re", "Re", "Re", "Re", "Re", "Re", "Re", "Re", "Re", "Re", "Re", "Re", "Re", "Re", "Re", "Re", "Re", "Re", "Re", "Re", "Re", "Re", "Re", "Re", "Re", "Re", "Re", "Re", "Re"], "positions_angstrom": [[-7.816, 5.429, 5.5], [-4.689, 5.429, 5.5], [-1.562, 5.429, 5.5], [-10.943, 5.429, 5.5], [-9.379, 3.944, 5.636], [-6.252, 3.944, 5.636], [-3.125, 3.944, 5.636], [-12.506, 3.944, 5.636], [-7.815, 2.507, 6.082], [-4.688, 2.507, 6.082], [-1.561, 2.507, 6.082], [-10.942, 2.507, 6.082], [-9.38, 0.142, 7.195], [-6.253, 0.142, 7.195], [-3.126, 0.142, 7.195], [-12.507, 0.142, 7.195], [-7.817, 5.982, 7.532], [-4.69, 5.982, 7.532], [-1.563, 5.982, 7.532], [-10.944, 5.982, 7.532], [-9.38, 4.488, 7.851], [-6.254, 4.488, 7.851], [-3.127, 4.488, 7.851], [-12.507, 4.488, 7.851], [-7.817, 2.136, 9.018], [-4.69, 2.136, 9.018], [-1.563, 2.136, 9.018], [-10.944, 2.136, 9.018], [-9.381, 0.628, 9.327], [-6.254, 0.628, 9.327], [-3.127, 0.628, 9.327], [0.0, 0.628, 9.327], [-7.818, 6.486, 9.641], [-4.697, 6.478, 9.639], [-1.567, 6.472, 9.633], [-10.933, 6.48, 9.652], [-9.394, 4.162, 10.872], [-6.251, 4.166, 10.835], [-3.136, 4.149, 10.839], [-12.527, 4.161, 10.826], [-7.829, 2.64, 11.136], [-4.696, 2.624, 11.097], [-1.565, 2.629, 11.084], [-10.95, 2.638, 11.071], [-9.384, 1.126, 11.505], [-6.265, 1.134, 11.484], [-3.126, 1.095, 11.454], [-12.511, 1.09, 11.454], [-7.782, 6.231, 12.71], [-4.68, 6.201, 12.763], [-1.607, 6.145, 12.819], [-10.933, 6.118, 12.901], [-9.384, 4.691, 13.11], [-6.204, 4.711, 12.952], [-3.118, 4.656, 12.964], [-12.55, 4.65, 12.96], [-7.814, 3.263, 13.23], [-4.654, 3.15, 13.185], [-1.549, 3.098, 13.169], [-11.007, 3.069, 13.151], [-2.348, 9.41, 15.388], [-1.326, 6.93, 15.374], [-0.245, 11.81, 15.158], [-5.0, 9.903, 15.587], [-4.01, 7.359, 15.215], [-3.129, 12.109, 15.156], [-7.693, 10.222, 15.696], [-6.624, 7.935, 14.78], [-5.948, 12.405, 15.098], [-10.131, 11.174, 15.413], [-9.365, 8.354, 14.575], [-8.522, 5.836, 15.301], [-12.138, 9.008, 15.196], [-11.163, 6.602, 15.49], [-3.369, 10.578, 17.506], [-2.553, 7.894, 17.513], [-1.626, 12.63, 17.37], [-6.065, 11.145, 17.578], [-5.234, 8.356, 17.52], [-4.302, 5.789, 17.345], [-8.76, 11.652, 17.616], [-7.862, 8.828, 17.643], [-6.952, 6.316, 17.316], [-11.47, 12.118, 17.521], [-10.498, 9.466, 17.362], [-9.637, 6.864, 17.496], [-0.683, 10.038, 17.403], [-12.377, 7.426, 17.557], [-2.216, 9.471, 19.754], [-1.323, 6.846, 19.754], [-0.429, 11.572, 19.754], [-4.896, 9.996, 19.754], [-4.003, 7.371, 19.754], [-3.109, 12.097, 19.754], [-7.576, 10.521, 19.754], [-6.683, 7.896, 19.754], [-5.79, 12.622, 19.754], [-10.257, 11.047, 19.754], [-9.363, 8.421, 19.754], [-8.47, 5.795, 19.754], [-12.044, 8.946, 19.754], [-11.15, 6.32, 19.754], [-3.407, 10.521, 21.979], [-2.514, 7.896, 21.979], [-1.62, 12.622, 21.979], [-6.087, 11.046, 21.979], [-5.194, 8.421, 21.979], [-4.301, 5.795, 21.979], [-8.768, 11.572, 21.979], [-7.874, 8.946, 21.979], [-6.981, 6.32, 21.979], [-11.448, 12.097, 21.979], [-10.554, 9.471, 21.979], [-9.661, 6.845, 21.979], [-0.727, 9.996, 21.979], [-12.341, 7.37, 21.979]]}, "run_times": ["search of a film's placings with PET-MAD (116 atoms): 91 s on 16 vCPUs (AMD EPYC).", "r²SCAN+rVV10 relaxation of a slab, 5 runs (56 to 116 atoms): 54 to 602 s each on 16 vCPUs (AMD EPYC, Intel Xeon)."]}